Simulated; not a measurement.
{"formula": "C13H19ClINO", "space_group": "P-1", "property": "orbital make-up of the electronic states", "method": {"name": "r²SCAN+rVV10, with Löwdin's projections of the states", "program": "our DFT code", "known_error": "In our tests on 61 crystals, our DFT code and VASP agreed within 0.05 eV on a centre and 1 point on a share nine times in ten, but another choice of orbitals often changes a share by 10 to 60% of itself, and typically moves a centre by 0.1 eV, or by 0.3 for an early metal's d and 0.7 for a metal's p."}, "notes": ["Our DFT code projects the states on free atoms' orbitals, made orthogonal by Löwdin's method, and our own script averages over energy, so counts and shares are approximate.", "A shell's centre is the mean energy of the middle 80% of its filled states, over all its element's atoms, and its marks are the means around their 10% and 90% points. Its count includes its share of the bonds, so a formally empty shell has one too.", "Energies are from the valence-band top, and states are counted down to −12 eV. A shell may have gaps between its marks, so its centre is a mean and needn't be a level. Weight in a distant band can pull a mark far out, and the centre too.", "The shares of the highest filled and the lowest empty state are means over any states that are degenerate with them. Those within 0.3 eV can differ, since a flatter band nearby can outweigh that state.", "The rest of the states lies in shells that aren't named, such as most elements' outer s, or in no orbital, as between the atoms.", "These states are calculated without spin–orbit coupling, which would split I 5p.", "The remaining notes are on the crystal's structure and ground state.", "In a crystal of molecules, the gap in r²SCAN+rVV10 was typically 35 to 45% narrower than by G₀W₀ in our tests.", "With spin–orbit coupling a gap in r²SCAN+rVV10 is usually too narrow, so it needn't be nearer the real one than the gap without."], "caution": "Some of these results are doubtful; see the notes after them.", "structure": {"cell": {"a": 7.699, "b": 7.978, "c": 14.002, "alpha": 82.54, "beta": 77.45, "gamma": 63.37}, "sites": [["C", "2i", 0.1242, 0.1694, 0.2961], ["C", "2i", 0.1843, 0.2141, 0.1879], ["C", "2i", 0.2354, 0.07, 0.1166], ["C", "2i", 0.226, 0.129, 0.0185], ["C", "2i", 0.2806, 0.883, 0.1457], ["C", "2i", 0.3035, 0.0934, 0.3462], ["C", "2i", 0.259, 0.9998, 0.9517], ["C", "2i", 0.2428, 0.5894, 0.6679], ["C", "2i", 0.2591, 0.5642, 0.7756], ["C", "2i", 0.3184, 0.7547, 0.0769], ["C", "2i", 0.3078, 0.8122, -0.0204], ["C", "2i", 0.3132, 0.7342, 0.6171], ["C", "2i", 0.3575, 0.4035, 0.6173], ["H", "2i", 0.0615, 0.0685, 0.3061], ["H", "2i", -0.0139, 0.5475, 0.68], ["H", "2i", 0.0284, 0.6706, 0.5816], ["H", "2i", 0.1878, 0.2748, -0.0032], ["H", "2i", 0.2445, 0.8651, 0.6558], ["H", "2i", 0.1769, 0.697, 0.8129], ["H", "2i", 0.2621, 0.0603, 0.4234], ["H", "2i", 0.2826, 0.8361, 0.2218], ["H", "2i", 0.2089, 0.4613, 0.8137], ["H", "2i", 0.3615, 0.1974, 0.3399], ["H", "2i", 0.419, -0.0333, 0.3115], ["H", "2i", 0.3487, 0.6105, 0.0997], ["H", "2i", 0.3063, 0.2997, 0.653], ["H", "2i", 0.3339, 0.7141, 0.9256], ["H", "2i", 0.2849, 0.7657, 0.5422], ["H", "2i", 0.3388, 0.4212, 0.541], ["H", "2i", 0.4149, 0.5146, 0.7792], ["H", "2i", 0.4724, 0.6735, 0.6143], ["H", "2i", 0.4861, 0.6471, 0.3807], ["O", "2i", 0.1865, 0.3655, 0.1635], ["N", "2i", 0.0287, 0.6544, 0.6566], ["I", "2i", 0.0741, 0.7115, 0.3926], ["Cl", "2i", 0.2298, 0.0734, 0.8315]], "relaxed_in": "r²SCAN+rVV10", "starting_structure": "a measured one from the Crystallography Open Database"}, "values": {"filled_shells": {"C 2p": {"electrons_per_atom": 2.8, "centre_eV": -5.3, "lower_mark_eV": -9.0, "upper_mark_eV": -2.4}, "H 1s": {"electrons_per_atom": 0.6, "centre_eV": -5.57, "lower_mark_eV": -9.5, "upper_mark_eV": -3.6}, "O 2p": {"electrons_per_atom": 4.5, "centre_eV": -4.2, "lower_mark_eV": -7.4, "upper_mark_eV": -1.5}, "N 2p": {"electrons_per_atom": 3.5, "centre_eV": -8.04, "lower_mark_eV": -10.3, "upper_mark_eV": -4.2}, "I 5p": {"electrons_per_atom": 5.7, "centre_eV": -0.28, "lower_mark_eV": -0.6, "upper_mark_eV": -0.1}, "Cl 3p": {"electrons_per_atom": 5.1, "centre_eV": -3.72, "lower_mark_eV": -6.9, "upper_mark_eV": -1.9}}, "shares_within_0.3_eV_of_the_valence_band_top_percent": {"I 5p": 93, "C 2p": 4, "N 2p": 1, "H 1s": 1, "the rest": 1}, "shares_within_0.3_eV_of_the_conduction_band_bottom_percent": {"C 2p": 74, "O 2p": 20, "H 1s": 1, "the rest": 4}, "shares_of_the_highest_filled_state_percent": {"I 5p": 93, "C 2p": 4, "N 2p": 1, "H 1s": 1, "the rest": 1}, "shares_of_the_lowest_empty_state_percent": {"C 2p": 73, "O 2p": 20, "H 1s": 1, "the rest": 5}}, "ground_state": {"method": "r²SCAN+rVV10", "program": "our DFT code", "energy_above_hull_meV_per_atom": 140, "magnetic_order": "none"}, "notes_on_the_results": {"notes": ["What a shell has below the lowest energy that is counted, as in the 2s bands of N, O and F, is left out, so its count can be short. That limit may run through a band here, so the marks and centres of N 2p may depend on it.", "The remaining notes are on the crystal's structure and ground state.", "The crystal's relaxation moved far from the starting structure.", "Its volume ends 6% smaller than in the measured structure from which it began. The calculation leaves out thermal and zero-point expansion."]}, "run_times": {"this_property": ["Our DFT code, r²SCAN+rVV10 single point with density of states (72 atoms, 48 k-points, 256-point k-mesh for the density of states): 3.9 min on 16 vCPUs (Intel Xeon)."]}}